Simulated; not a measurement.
{"material": "amorphous SiO₂/largely crystalline HfO₂ with an oxide layer of 75% Ba and 25% V", "family": "dipole layers between amorphous silica and largely crystalline hafnia", "design": {"dopant": "V", "codopant": "Ba", "share": 75}, "added_cations_1e14_per_cm2": {"Ba": 5.44, "V": 1.81}, "method": "Learned potentials made this structure. NEP89 quenched the two films, and PET-MAD relaxed them, and then, with every mass set to 25 u, melted the middle of the stack at 5000 K, held it at 3200 K for 4.5 ps, cooled it to 1400 K in 9 ps and then to 100 K, and relaxed it. r²SCAN at 500 eV (PAW, Γ point, dipole correction) then relaxed it for up to 12 steps, towards 0.12 eV/Å. Atoms tagged 0 stayed where the potentials put them, and those tagged 2 moved as one body. The undoped stacks' and crystalline oxides' values were calculated beforehand in the DFT code, with the same PAW files. A threshold shift is the vacuum step of a blank, which is the same stack with a layer of HfO₂, less this stack's.", "check_against_measurements": "This method missed its check: for six elements, differences between mean shifts were 0.32 V off, where 0.25 was allowed and predicting no change gives 0.44. That supports a large change's direction, and not its size. The other quantities are unchecked. No measured shift was compared for Ba. No measured shift was compared for V.", "limits": "There is no silicon channel, gate metal or fixed charge, and the layer was put at the interface by hand. The potentials have no explicit long-range electrostatics. PET-MAD's energies favour large dipoles more than r²SCAN's do, so it probably exaggerates differences between layers. The slab's free faces can set its gap. The melt's height is fixed by an assumed volume for each oxide, which the added thickness mostly repeats.", "note": "This is one small glass. Its step scatters from glass to glass by 0.6 to 1.2 V, depending on the layer, so only the mean of many is a prediction. A state's shares are as the DFT code divides it among the atoms, and another division would give other shares.", "zero_of_the_shifts": "The blank only adds HfO₂ to HfO₂, which should shift nothing, yet its vacuum step lies 0.26 ± 0.05 V from that of the stack with no layer, for an unknown cause. So the zero of these shifts is unsure by about that much, and those from the blank were mostly more negative than the measured ones.", "threshold_shift_of_all_cells_V": {"mean": -1.229, "standard_error": 0.091, "cells": 128, "mean_from_the_stack_with_no_layer": -0.965}, "r2SCAN": {"vacuum_step_hafnia_less_silica_eV": -0.062, "slab_gap_eV": 2.23, "highest_filled_state_shares": {"O": 0.94, "Si": 0.0, "Hf": 0.02, "Ba": 0.04, "V": 0.0}, "lowest_empty_state_shares": {"O": 0.23, "Si": 0.0, "Hf": 0.03, "Ba": 0.0, "V": 0.74}, "threshold_shift_V": -0.906, "largest_force_left_eV_per_angstrom": 0.058, "dopants": {"Ba": {"effective_coordination_number": 5.07, "oxygen_bond_angstrom": 2.661, "share_of_its_oxygens_on_Si": 0.29, "share_of_its_oxygens_on_Hf": 0.71}, "V": {"effective_coordination_number": 4.29, "oxygen_bond_angstrom": 1.755, "share_of_its_oxygens_on_Si": 0.0, "share_of_its_oxygens_on_Hf": 0.67}}, "Si_O_Si_bridges": 45, "oxygens_on_one_Si": 6, "O_O_bonds": 0}, "structure_from_the_learned_potentials": {"cell_angstrom": [10.5, 10.5, 30.0], "elements": "O O O Si O O Si O O Si Si Si O O Si Si O Si O Si O Si Si Si O O Si O Si O O O Si Si O O Si O O Si O O Si O O O O O O O O O O Si O Si Si O O Si O O O O O O O O Si O O O O Hf Hf O O O O O O O O Hf Hf O O Hf O O O Hf O O O O Hf Hf O O O O Hf O Hf O O O Hf O Hf Hf O O O O O Hf Hf Hf O O O Hf Hf O O Hf O Hf O O O Hf O Hf O O O O Hf O Hf O O Ba Ba V Ba V O O Ba O Ba O O O O O O Ba O", "tags": "0110111100111100010000100000110111010111101111010000110011100111100010102121122122212112121111111122221112222122121112211221221112222211211222111111111111111111111", "positions_angstrom": [[9.99, 1.163, 5.508], [5.119, 1.412, 12.701], [3.311, 8.493, 12.884], [6.334, 0.602, 7.298], [9.944, 8.1, 9.464], [10.005, 4.738, 12.202], [8.984, 3.641, 11.54], [9.269, 6.99, 11.551], [8.33, 4.993, 8.001], [7.31, 4.896, 9.265], [10.32, 1.763, 9.448], [4.408, 8.588, 10.042], [5.834, 9.379, 12.869], [7.792, 8.944, 10.562], [10.016, 8.405, 7.889], [2.273, 7.023, 7.118], [2.165, 5.665, 6.22], [4.88, 8.039, 12.725], [5.89, 4.426, 8.584], [10.462, 2.546, 6.297], [2.137, 4.033, 8.289], [7.879, 7.685, 6.075], [0.135, 6.051, 11.446], [8.198, 4.75, 6.384], [9.816, 9.944, 7.388], [5.176, 10.099, 6.746], [4.969, 8.501, 6.968], [7.59, 0.715, 6.279], [9.452, 1.95, 13.93], [7.45, 6.478, 9.744], [8.616, 7.689, 7.512], [3.817, 7.332, 16.11], [1.216, 0.755, 11.888], [8.559, 7.573, 10.213], [2.608, 6.528, 8.643], [7.61, 4.14, 10.702], [9.007, 10.452, 6.063], [1.027, 9.625, 12.01], [1.085, 1.218, 10.317], [7.798, 10.48, 10.032], [3.47, 0.974, 14.924], [3.49, 7.952, 6.523], [2.094, 8.407, 11.801], [9.78, 3.014, 10.298], [9.229, 0.591, 9.716], [2.674, 1.154, 12.353], [8.546, 9.016, 5.311], [0.15, 1.403, 12.946], [6.987, 0.029, 8.663], [0.841, 7.789, 7.167], [8.214, 6.169, 5.541], [1.482, 3.083, 5.936], [2.789, 8.565, 10.321], [5.675, 0.166, 11.86], [6.249, 7.796, 6.23], [5.566, 3.624, 7.185], [2.17, 5.184, 9.47], [5.324, 6.85, 13.67], [3.113, 4.831, 10.661], [2.477, 4.132, 6.704], [10.492, 2.224, 7.88], [8.869, 0.672, 14.814], [5.03, 7.543, 11.148], [4.86, 10.089, 10.557], [1.275, 7.023, 12.064], [5.664, 2.043, 7.498], [4.088, 3.887, 6.557], [4.992, 8.235, 8.557], [3.695, 1.692, 13.523], [6.736, 4.058, 6.137], [0.622, 5.536, 9.996], [9.41, 3.754, 5.954], [3.562, 0.458, 22.675], [9.05, 0.349, 20.522], [2.15, 5.715, 23.16], [2.08, 5.81, 14.565], [6.085, 0.008, 18.825], [8.771, 2.216, 24.64], [8.773, 9.212, 24.641], [10.253, 2.01, 20.546], [1.035, 0.465, 22.875], [6.286, 3.966, 22.875], [0.713, 9.216, 24.687], [6.042, 7.004, 15.678], [10.066, 0.464, 24.267], [2.393, 7.354, 19.019], [6.468, 5.915, 17.301], [2.151, 9.214, 23.16], [5.281, 4.014, 18.971], [8.772, 5.716, 24.642], [10.466, 3.982, 18.95], [6.376, 5.849, 19.291], [7.786, 4.19, 19.108], [7.688, 2.166, 20.825], [4.933, 2.046, 20.423], [2.593, 0.693, 18.892], [3.626, 7.506, 20.538], [6.557, 2.49, 19.136], [8.814, 7.459, 22.683], [3.521, 9.212, 24.633], [8.814, 0.46, 22.684], [0.712, 2.216, 24.688], [1.253, 2.314, 19.206], [2.481, 9.241, 21.046], [1.196, 5.708, 19.232], [6.287, 0.467, 22.875], [3.561, 3.962, 22.677], [1.033, 3.965, 22.872], [4.814, 7.465, 24.262], [7.707, 5.73, 21.028], [7.402, 9.216, 23.168], [2.149, 2.216, 23.16], [7.463, 2.296, 17.306], [5.96, 2.215, 24.688], [10.286, 5.66, 20.889], [1.499, 5.641, 17.103], [7.51, 9.447, 21.006], [4.814, 0.464, 24.26], [10.066, 3.964, 24.266], [9.159, 3.99, 20.566], [8.98, 0.269, 18.491], [1.036, 7.464, 22.874], [6.287, 7.466, 22.877], [3.872, 3.956, 20.514], [4.814, 3.964, 24.261], [5.961, 5.714, 24.689], [10.112, 6.951, 18.754], [9.089, 1.389, 16.792], [5.139, 7.765, 19.048], [7.401, 2.216, 23.167], [3.519, 2.213, 24.63], [3.521, 5.716, 24.632], [0.714, 5.714, 24.687], [10.066, 7.464, 24.266], [2.43, 2.209, 21.044], [9.15, 7.36, 20.514], [3.563, 7.46, 22.675], [4.89, 5.785, 20.692], [2.522, 3.896, 19.005], [8.811, 3.963, 22.684], [7.402, 5.716, 23.169], [5.961, 9.217, 24.688], [3.616, 0.477, 20.6], [7.522, 7.678, 19.304], [6.455, 8.83, 15.893], [4.95, 4.594, 12.137], [2.031, 3.408, 15.711], [2.142, 6.787, 15.88], [8.885, 8.512, 14.113], [6.246, 9.066, 19.705], [7.077, 0.743, 11.258], [1.007, 8.079, 15.776], [8.962, 5.167, 16.766], [10.091, 9.172, 20.569], [4.334, 9.91, 16.626], [8.505, 2.732, 12.804], [9.825, 2.909, 15.191], [7.848, 6.531, 14.986], [4.964, 9.311, 20.885], [0.477, 1.718, 17.408], [2.427, 5.67, 20.991], [0.822, 9.2, 18.202], [3.594, 3.274, 13.714]]}, "structure_after_r2SCAN": {"cell_angstrom": [10.5, 10.5, 30.0], "elements": "O O O Si O O Si O O Si Si Si O O Si Si O Si O Si O Si Si Si O O Si O Si O O O Si Si O O Si O O Si O O Si O O O O O O O O O O Si O Si Si O O Si O O O O O O O O Si O O O O Hf Hf O O O O O O O O Hf Hf O O Hf O O O Hf O O O O Hf Hf O O O O Hf O Hf O O O Hf O Hf Hf O O O O O Hf Hf Hf O O O Hf Hf O O Hf O Hf O O O Hf O Hf O O O O Hf O Hf O O Ba Ba V Ba V O O Ba O Ba O O O O O O Ba O", "tags": "0110111100111100010000100000110111010111101111010000110011100111100010102121122122212112121111111122221112222122121112211221221112222211211222111111111111111111111", "positions_angstrom": [[9.99, 1.163, 5.508], [5.175, 1.354, 12.723], [3.339, 8.442, 12.84], [6.334, 0.602, 7.298], [9.949, 8.101, 9.458], [10.048, 4.723, 12.169], [9.032, 3.634, 11.495], [9.269, 6.96, 11.525], [8.33, 4.993, 8.001], [7.31, 4.896, 9.265], [10.352, 1.741, 9.433], [4.402, 8.592, 10.026], [5.851, 9.313, 12.813], [7.806, 8.932, 10.54], [10.016, 8.405, 7.889], [2.273, 7.023, 7.118], [2.165, 5.665, 6.22], [4.902, 7.978, 12.66], [5.89, 4.426, 8.584], [10.462, 2.546, 6.297], [2.137, 4.033, 8.289], [7.879, 7.685, 6.075], [0.142, 6.043, 11.41], [8.198, 4.75, 6.384], [9.816, 9.944, 7.388], [5.176, 10.099, 6.746], [4.969, 8.501, 6.968], [7.59, 0.715, 6.279], [9.571, 1.981, 13.807], [7.441, 6.474, 9.736], [8.616, 7.689, 7.512], [4.042, 7.445, 15.912], [1.287, 0.715, 11.794], [8.564, 7.56, 10.202], [2.608, 6.528, 8.643], [7.655, 4.111, 10.658], [9.007, 10.452, 6.063], [1.036, 9.601, 11.981], [1.143, 1.15, 10.217], [7.813, 10.468, 10.024], [3.446, 1.015, 14.862], [3.49, 7.952, 6.523], [2.108, 8.386, 11.773], [9.855, 3.008, 10.274], [9.24, 0.594, 9.716], [2.768, 1.043, 12.237], [8.546, 9.016, 5.311], [0.242, 1.451, 12.795], [6.987, 0.029, 8.663], [0.841, 7.789, 7.167], [8.214, 6.169, 5.541], [1.482, 3.083, 5.936], [2.783, 8.578, 10.288], [5.699, 0.125, 11.847], [6.249, 7.796, 6.23], [5.566, 3.624, 7.185], [2.144, 5.187, 9.462], [5.387, 6.763, 13.543], [3.052, 4.833, 10.673], [2.477, 4.132, 6.704], [10.492, 2.224, 7.88], [9.009, 0.718, 14.698], [5.02, 7.51, 11.081], [4.871, 10.083, 10.536], [1.279, 7.013, 12.016], [5.664, 2.043, 7.498], [4.088, 3.887, 6.557], [4.992, 8.235, 8.557], [3.708, 1.66, 13.436], [6.736, 4.058, 6.137], [0.587, 5.549, 9.937], [9.41, 3.754, 5.954], [3.797, 0.662, 22.424], [9.3, 0.532, 20.314], [2.385, 5.919, 22.908], [2.355, 5.898, 14.349], [6.326, 0.185, 18.548], [9.006, 2.42, 24.388], [9.008, 9.416, 24.389], [10.485, 2.198, 20.305], [1.27, 0.669, 22.623], [6.521, 4.17, 22.624], [0.948, 9.42, 24.435], [6.262, 7.029, 15.465], [10.301, 0.668, 24.015], [2.642, 7.544, 18.748], [6.722, 6.025, 17.095], [2.386, 9.419, 22.909], [5.536, 4.216, 18.772], [9.006, 5.92, 24.39], [10.721, 4.178, 18.725], [6.619, 6.04, 19.086], [8.037, 4.363, 18.88], [7.926, 2.356, 20.598], [5.165, 2.229, 20.168], [2.844, 0.894, 18.636], [3.864, 7.706, 20.283], [6.791, 2.678, 18.927], [9.049, 7.663, 22.431], [3.756, 9.417, 24.382], [9.049, 0.664, 22.432], [0.947, 2.42, 24.436], [1.5, 2.51, 18.989], [2.718, 9.44, 20.78], [1.429, 5.91, 18.994], [6.522, 0.671, 22.623], [3.796, 4.166, 22.425], [1.268, 4.169, 22.62], [5.049, 7.669, 24.01], [7.947, 5.939, 20.774], [7.637, 9.42, 22.916], [2.384, 2.42, 22.908], [7.661, 2.457, 17.086], [6.195, 2.419, 24.437], [10.52, 5.869, 20.646], [1.697, 5.791, 16.866], [7.748, 9.636, 20.757], [5.049, 0.668, 24.009], [10.301, 4.168, 24.014], [9.406, 4.182, 20.331], [9.162, 0.388, 18.289], [1.271, 7.668, 22.622], [6.522, 7.67, 22.625], [4.101, 4.157, 20.268], [5.049, 4.169, 24.009], [6.196, 5.919, 24.437], [10.342, 7.153, 18.508], [9.27, 1.499, 16.633], [5.381, 7.965, 18.784], [7.636, 2.42, 22.915], [3.754, 2.417, 24.379], [3.756, 5.92, 24.38], [0.949, 5.918, 24.435], [10.301, 7.668, 24.014], [2.667, 2.408, 20.792], [9.386, 7.567, 20.267], [3.798, 7.665, 22.424], [5.12, 5.994, 20.457], [2.774, 4.085, 18.747], [9.046, 4.167, 22.432], [7.636, 5.92, 22.917], [6.196, 9.421, 24.436], [3.852, 0.665, 20.356], [7.76, 7.89, 19.039], [6.741, 8.851, 15.615], [4.975, 4.586, 12.054], [2.164, 3.516, 15.576], [2.372, 6.904, 15.648], [9.053, 8.593, 14.019], [6.497, 9.258, 19.452], [7.097, 0.717, 11.254], [1.23, 8.182, 15.504], [9.193, 5.251, 16.542], [10.346, 9.371, 20.332], [4.642, 9.986, 16.44], [8.545, 2.709, 12.73], [9.998, 2.974, 15.008], [8.011, 6.522, 14.702], [5.21, 9.509, 20.63], [0.648, 1.865, 17.242], [2.662, 5.87, 20.735], [1.076, 9.399, 17.957], [3.581, 3.245, 13.522]]}, "run_times": ["melt and quench of 2 cells with the learned potential PET-MAD, 64 runs (163 atoms): 2,195 to 5,053 s each on 4 vCPUs (AMD EPYC, Intel Xeon).", "r²SCAN relaxation, 128 runs (163 atoms): 127 to 901 s each on 16 vCPUs (AMD EPYC, Intel Xeon).", "HSE06 single point, 4 runs (163 atoms): 440 to 866 s each on 16 vCPUs (AMD EPYC, Intel Xeon)."]}